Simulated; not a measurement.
{"step": "BHOC(CF3)(CHC(CF3)(O))* → BOC(CF3)(CHC(CF3)(O))* + H*", "face": "Ir(211)", "about": "Part of a network of reactions for the thermal atomic layer deposition of Ir on itself. The slab was cut from the crystal at rev-vdW-DF2's lattice (a = 3.859 Å), and is 8.5 Å thick, with its lowest 50% of atoms held. It has (111) terraces three atoms wide, between (100) steps. In rev-vdW-DF2's tests of this slab with Cl, CO and an adatom, a finer k-mesh than the energies' moved an energy of adsorption by up to 0.008 eV (0.4%), a wider cell (where the site was the same) by 0.009 eV (0.5%), and more held layers by 0.02 eV (1.2%), where the percentages are of those energies' mean size.", "method": "Plane-wave PAW DFT in our DFT code. rev-vdW-DF2 made the structures and vibrations, from starts that learned potentials proposed, and r²SCAN+rVV10, optB88-vdW and RPBE are single points on those structures. optB88-vdW is close kin to rev-vdW-DF2, so their agreement shows little, and RPBE has no dispersion, so it binds large fragments too weakly. A star marks what is adsorbed. Each fragment is alone in its cell on a clean face, where a film that grows is crowded and rough. Energies are electronic, with no zero-point energy unless they say so. The slab is Ir120, with its lowest 60 atoms held, in a cell of 1.82 nm² by 27.5 Å, with a dipole correction. Its k-mesh is 2×2 shifted for structures and 2×2 shifted for energies, which are extrapolated from a Gaussian smearing of 0.2 eV. Each energy had a search for lower electronic states. rev-vdW-DF2's also tested for a magnet, and the other methods have spin only where it found one. Wavenumbers are with the slab held still, so by the reduced mass the stretch of a bond to one of its atoms is too low, by up to about half where that atom is much the lighter. Reactants and products are each at their lowest found, and apart, from runs that aren't among those timed here. Atoms count as bonded within 1.22 times the sum of their covalent radii plus 0.1 Å, and hollows of different stacking aren't told apart.", "search": "The learned potential PET-MAD began 18 scans and 40 guesses with the bonds half made, and refined the lowest, which it also tried at 24 other places. Another learned potential climbed from 32 copies of the lowest tops. DFT tried 3 of the lowest paths, and a lower one may exist. Moves between sites and conformers are taken to be faster than the step. One calculator jumped between all these structures, which is the likely cause of any warning on its trajectory's energy.", "known_errors": ["Against 15 barriers of small molecules on Ru, Rh, Ir and NiAl, derived from measurements (three are those of functionals that match molecular beams, one of them RPBE), the mean absolute error was 0.41 eV (46% of the mean size) in rev-vdW-DF2, 0.50 (55%) in r²SCAN+rVV10, 0.35 (39%) in optB88-vdW and 0.16 (18%) in RPBE. On average rev-vdW-DF2 put the 7 from the gas 0.56 eV (77%) too low, the 5 splittings on the surface 0.29 eV (31%) too low and the 3 recombinations 0.28 eV (22%) too high. In rev-vdW-DF2, 29 differences between them of over 0.2 eV (0.87 on average) were 58% off, and 86% had the right sign. So rev-vdW-DF2 missed our pass mark (0.2 eV and 25%, with differences under 50% off and 85% right in sign). RPBE met it. Trends between faces are barely tested. No measured case had a halogen, a precursor or a large ligand, or was on Mo or a silicide.", "A random 162 steps were searched again on PET-MAD alone, about three times as hard and from another seed. In rev-vdW-DF2 its top was over 0.1 eV lower (about 14% of a typical barrier) in 24, and that much higher in 11. Only 10 of the lower ones were converged saddles that lead to the products, and those were at most 0.5 eV lower.", "As a test of the program alone, VASP made r²SCAN+rVV10 single points on the same structures for 1099 steps of smaller fragments without spin. Its barriers differed from our DFT code's by a mean 0.004 eV (0.6% of their mean size), and by at most 0.03."], "outcome": "The top is a saddle that was converged on DFT's forces, with a negative curvature along its mode. DFT relaxations from its two sides gave the structures before and after it. Those could stop at 0.05 eV/Å, so either may be a shelf and no true minimum.", "top_above_the_reactants_eV": {"rev-vdW-DF2": 0.54, "r²SCAN+rVV10": 0.59, "optB88-vdW": 0.56, "RPBE": 0.33, "range": "0.26 eV, 51% of their mean size (0.05 eV without RPBE)"}, "reaction_energy_eV": {"rev-vdW-DF2": -1.13, "r²SCAN+rVV10": -1.31, "optB88-vdW": -1.0, "RPBE": -0.94, "range": "0.37 eV, 34% of their mean size (0.31 eV without RPBE)", "signs": "agree"}, "rates": {"about": "By transition-state theory, at kT/h over the highest in free energy of the top and the two sides, with no tunnelling, diffusion or count of equivalent paths. Where two fragments meet, a constant is per site, and is to be multiplied by both coverages. The adsorbate's atoms vibrate harmonically on a rigid slab, with imaginary modes and those under 50 cm⁻¹ raised to that, which understates the entropy of what is loosely bound.", "°C": [200, 300, 400], "forward": {"rev-vdW-DF2_zero_point_change_to_the_top_eV": -0.07, "rev-vdW-DF2_prefactor_over_the_top_at_300_°C_per_s": "2.0e+13", "log10_rate_constant_per_s": {"rev-vdW-DF2": [8.2, 9.1, 9.8], "r²SCAN+rVV10": [7.7, 8.7, 9.5], "optB88-vdW": [8.0, 9.0, 9.7], "RPBE": [10.5, 11.1, 11.4], "range": [2.8, 2.4, 1.9], "range_without_RPBE": [0.5, 0.4, 0.3]}}, "backward": {"rev-vdW-DF2_zero_point_change_to_the_top_eV": 0.03, "rev-vdW-DF2_prefactor_over_the_top_at_300_°C_per_s": "3.8e+13", "log10_rate_constant_per_s": {"rev-vdW-DF2": [-4.7, -1.4, 0.8], "r²SCAN+rVV10": [-7.0, -3.4, -0.8], "optB88-vdW": [-3.5, -0.4, 1.7], "RPBE": [-0.3, 2.1, 3.9], "range": [6.7, 5.5, 4.7], "range_without_RPBE": [3.5, 3.0, 2.5]}}}, "in_rev-vdW-DF2": {"apart": {"BHOC(CF3)(CHC(CF3)(O))*": "B to 1 Ir; C to 1 Ir (×3); O to 1 Ir", "BOC(CF3)(CHC(CF3)(O))*": "B to 2 Ir; C to 1 Ir (×3); O to 1 Ir", "H*": "H to 2 Ir"}, "along_the_path": {"before": {"eV_against_the_top_on_the_structures_mesh": -0.35, "parting_B1–H2_Å": 1.21, "bonded": "B to 1 Ir; C to 1 Ir (×2); O to 1 Ir"}, "top": {"eV_against_the_top_on_the_structures_mesh": 0.0, "parting_B1–H2_Å": 1.26, "bonded": "B to 1 Ir; C to 1 Ir (×2); O to 1 Ir"}, "after": {"eV_against_the_top_on_the_structures_mesh": -1.12, "parting_B1–H2_Å": 2.92, "bonded": "B to 4 Ir; H to 2 Ir; C to 1 Ir (×2); O to 1 Ir"}}, "at_the_top": {"bonds_to_the_slab_Å": {"B1–Ir(s)": [1.93], "C4–Ir(s)": [2.1], "C5–Ir(s)": [2.18], "O8–Ir(s)": [2.07]}, "own_bonds_Å": {"B1–H2": 1.26, "B1–O3": 1.34, "O3–C4": 1.43, "C4–C5": 1.48, "C5–C7": 1.44, "C7–O8": 1.26, "C7–C9": 1.54, "C9–F10": 1.34, "C9–F11": 1.35, "C9–F12": 1.36, "C4–C13": 1.53, "C13–F14": 1.35, "C13–F15": 1.36, "C13–F16": 1.35}, "bader_charge_e": -0.16, "bader_charges_e": {"B1": 1.53, "O3": -1.29, "C4": 0.4, "C5": -0.09, "C7": 0.85, "O8": -1.04, "C9": 1.78, "F10": -0.62, "F11": -0.61, "F12": -0.61, "C13": 1.78, "F14": -0.64, "F15": -0.61, "F16": -0.65}, "work_function_eV": {"clean": 5.53, "with_it": 5.53}, "d_band_centre_of_the_bonded_atoms_when_clean_eV": -1.91, "largest_move_of_a_slab_atom_Å": 0.18, "wavenumbers_cm-1": "485i 19 23 47 59 60 69 98 146 164 182 209 228 232 266 306 355 380 415 446 466 476 482 494 537 554 608 678 686 694 734 793 842 900 986 1053 1060 1076 1106 1128 1140 1214 1250 1312 1379 1496 2118 3051", "structure_Å": "B1 0.00 0.00 1.74; H2 -0.07 -1.23 2.03; O3 0.31 1.04 2.53; C4 -0.25 2.26 2.03; C5 -1.71 2.32 2.27; H6 -2.10 1.42 2.76; C7 -2.42 3.52 2.61; O8 -2.34 4.63 2.03; C9 -3.41 3.44 3.79; F10 -4.06 4.59 3.97; F11 -2.76 3.12 4.93; F12 -4.32 2.47 3.54; C13 0.70 3.35 2.55; F14 1.98 3.07 2.22; F15 0.63 3.39 3.90; F16 0.42 4.58 2.10; Ir(s) -0.68 -0.62 0.05; Ir(s) -1.19 2.08 0.16; Ir(s) -1.81 4.77 0.03"}}, "notes": ["Whatever has over nine atoms other than H is in a wider cell than the rest. Each energy is taken against its own cell's clean slab."], "run_times": ["a search for a fragment's poses with the learned potential PET-MAD (136 atoms): 1,413 s on 16 vCPUs (AMD EPYC).", "a search for a step's saddles with the learned potential PET-MAD (136 atoms): 2,191 s on 16 vCPUs (Intel Xeon).", "rev-vdW-DF2 search for a saddle and its ends in our DFT code, with the learned potential PET-MAD choosing the steps, 2 runs (136 atoms): 2,339 to 2,776 s each on 16 vCPUs (Intel Xeon).", "rev-vdW-DF2 relaxation of a slab in our DFT code (120 atoms): 117 s on 16 vCPUs (AMD EPYC).", "rev-vdW-DF2 single point on a slab in our DFT code, with a search for lower electronic states, 3 runs (120 to 136 atoms): 104 to 746 s each on 16 vCPUs (AMD EPYC).", "r²SCAN+rVV10 single point on a slab in our DFT code, with a search for lower electronic states, 2 runs (120 to 136 atoms): 311 to 389 s each on 16 vCPUs (AMD EPYC).", "optB88-vdW single point on a slab in our DFT code, with a search for lower electronic states, 2 runs (120 to 136 atoms): 110 to 120 s each on 16 vCPUs (AMD EPYC).", "RPBE single point on a slab in our DFT code, with a search for lower electronic states, 2 runs (120 to 136 atoms): 76 to 122 s each on 16 vCPUs (AMD EPYC, Intel Xeon).", "searches for saddles and their ends with a learned potential, and not DFT (136 atoms): 34 s on one shared H100.", "rev-vdW-DF2 force constants of an adsorbate by finite differences in our DFT code, 3 runs (136 atoms): 1,608 to 2,856 s each on 16 vCPUs (AMD EPYC, Intel Xeon)."]}